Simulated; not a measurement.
{"material": "amorphous Hf₀.₇B₀.₃O₁.₈₅ on GaP", "family": "amorphous insulators on silicon, germanium and other cubic channels", "design": {"channel": "GaP", "host": "Hf", "guest": "B", "share": 0.3, "nitrogen": 0}, "what": "band alignment of amorphous Hf₀.₇B₀.₃O₁.₈₅ and GaP(001), as the mean of 10 stacks", "method": "A stack is periodic, with two abrupt interfaces on GaP(001), and has no native oxide, interlayer, hydrogen or fixed charge. Both of the channel's faces end in Ga. The insulator has just enough extra anions to take the electrons of the faces' cut bonds. The insulator was melted and quenched between the faces by the learned potential PET-MAD, with every mass set to 25 u, under restraints that keep the channel whole, its back bonds free of anions, the anions apart and the film unpolarised. Then r²SCAN relaxed it for up to about eight steps at one k-point, with the channel's inner planes held, and lined up the two sides by the potentials at their atoms. The insulator's edges are medians over 6 cells of the glass alone, which PET-MAD quenched and r²SCAN relaxed. They are from PBE0 with 1/ε∞ of exact exchange, in one snapshot of PET-MAD's zero-point and 300 K vibrations. The channel's edges are HSE06's at r²SCAN's lattice, with the valence edge raised as spin–orbit coupling raises r²SCAN's. The code is our DFT code, but for the channel's lattice and spin–orbit shift and the glass's ε∞, which are VASP's. The optical permittivity is from r²SCAN in VASP.", "check_against_measurements": {"summary": "This method failed its check, against internal photoemission from one group on 12 channels and photoemission from seven groups on silicon. Between channels, a change in the insulator's conduction edge over the channel's valence edge was 0.68 eV off (root mean square), where 0.5 was allowed and predicting no change gives 0.70. A change of insulator was 0.69 eV off for electrons, against 0.64, and 0.87 for holes, against 0.92. Without silica, both were about twice as far off as predicting no change. Against internal photoemission, the conduction edges of insulators other than silica lay 0.5 eV too low on silicon, on average, and 0.5 eV too high on germanium. Barriers for holes were 0.7 eV too high on average, and Al₂O₃'s and HfO₂'s on silicon 0.9 to 2.3 eV too high. Nine of the alloy channels weren't compared, SiGe among them. The channel's gap, which the barrier for electrons subtracts, is unchecked, as are the density, the permittivity and the bonds.", "properties": {}}, "caveats": ["The potential feels no long-range field, and it sets where the ions near the interface end up, and so the interface's dipole. Melting eight pairs again in r²SCAN moved their mean barriers by up to 0.7 eV, and the standard errors leave that out.", "A stack has a gap if r²SCAN gives it over 0.3 eV at its one k-point. The others are averaged in, and the mean is unsound if they are the majority.", "By our own rule, a cell is partly crystallised if its cations' strongest Bragg peak is over half a perfect crystal's. Glassy ones have 0.15 to 0.4 of it, and some lie between.", "The hybrid's gaps of these glasses can miss those of real films by about 2 eV either way. Silica's is 9.9 eV against a measured 8.9 (Afanas'ev and Stesmans, 2000)."], "percent_of_stacks_with_a_gap": 100.0, "channel_gap_ev": 2.237, "values": {"electron_barrier_ev": 1.856, "hole_barrier_ev": 2.72, "insulator_gap_ev": 6.813, "density_g_cm3": 7.058, "optical_permittivity": 3.53}, "standard_errors_of_sampling": {"electron_barrier_ev": 0.151, "hole_barrier_ev": 0.131, "insulator_gap_ev": 0.164, "density_g_cm3": 0.083, "optical_permittivity": 0.048}, "standard_deviation_between_stacks_ev": 0.313, "with_the_glass_edges_from": {"r2scan": {"electron_barrier_ev": 1.044, "hole_barrier_ev": 1.485}, "hse06": {"electron_barrier_ev": 1.452, "hole_barrier_ev": 2.212}, "dielectric_dependent_pbe0_at_rest": {"electron_barrier_ev": 1.948, "hole_barrier_ev": 2.847}}, "partly_crystallised_but_counted_with_the_rest": {"stacks": "0 of 10", "cells_of_the_glass": "0 of 6"}, "definitions": "The barrier for holes is the channel's valence edge less the insulator's, and that for electrons is the insulator's conduction edge less the channel's. By our own rule, the glass's valence edge passes over one filled level for every 20 anions, which in oxides usually puts it 0.2 to 0.7 eV under the highest, and with nitrogen can put it further. Its conduction edge passes over up to as many empty levels that are spread over fewer than ten atoms.", "run_times": ["r²SCAN and HSE06 on the channel's crystal in our DFT code (8 atoms): 15 s on 16 vCPUs (AMD EPYC).", "melt, quench and vibrations of the glass with PET-MAD, 6 runs (114 atoms): 2,538 to 2,713 s each on 4 vCPUs (AMD EPYC).", "r²SCAN relaxation of the glass in our DFT code, 6 runs (114 atoms): 170 to 969 s each on 16 vCPUs (AMD EPYC, Intel Xeon).", "levels of the glass in our DFT code, once with HSE06 and twice with dielectric-dependent PBE0, 6 runs (114 atoms): 505 to 909 s each on 16 vCPUs (AMD EPYC, Intel Xeon).", "melt and quench of the insulator on the channel with PET-MAD, 10 runs (214 atoms): 488 to 1,560 s each on 16 vCPUs (AMD EPYC, Intel Xeon).", "r²SCAN relaxation of the stack in our DFT code, 10 runs (214 atoms): 179 to 693 s each on 16 vCPUs (AMD EPYC, Intel Xeon)."]}